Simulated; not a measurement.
{"formula": "TaMoC", "space_group": "C2/m", "property": "plasma frequency and Fermi velocity", "method": {"name": "r²SCAN", "program": "The DFT code and BoltzTraP2 26.3.1", "known_error": "In our tests on 28 metals, its plasma frequencies missed the measured ones by 13% in the median and were mostly too high, most of all in the magnets Fe and FeSn, at 1.7 and 2.6 times the measured."}, "notes": ["BoltzTraP2 interpolated the bands from 686 irreducible k-points. The sums over the Fermi surface are at 300 K, without spin–orbit coupling. The plasma frequency is Drude's, unscreened. All electrons are taken to have one mean free path λ, which isn't calculated. Correlations that make electrons heavier are left out."], "caution": "The crystal's structure or ground state is in some doubt; see the notes after the results.", "values": {"plasma_frequency_eV": 4.53, "rms_fermi_velocity_1e5_m_per_s": 5.21, "resistivity_times_mean_free_path_1e-16_ohm_m2": 13.8, "lowest_plasma_frequency_eV": 4.09, "highest_plasma_frequency_eV": 5.05, "resistivity_times_mean_free_path_along_best_axis_1e-16_ohm_m2": 11.2, "resistivity_times_mean_free_path_along_worst_axis_1e-16_ohm_m2": 16.0}, "structure": {"cell": {"a": 10.866, "b": 3.084, "c": 5.364, "beta": 118.59}, "sites": [["Ta", "4i", 0.1188, 0, 0.2951], ["Mo", "4i", 0.3681, 0, 0.1965], ["C", "4i", 0.2516, 0, 0.7461]], "relaxed_in": "r²SCAN", "starting_structure": "a calculated one from the Alexandria database"}, "ground_state": {"method": "r²SCAN", "program": "dft", "energy_above_hull_meV_per_atom": 54, "magnetic_order": "none"}, "notes_on_the_results": {"notes": ["The plasma frequency is 5.05 eV at 24° from [101], 4.40 at 17° from [10−1] and 4.09 along b, with a root mean square of 4.53. On their own k-mesh, these sums have 0.38 states per eV and atom at the Fermi level.", "The resistivity times λ is 11.2 × 10⁻¹⁶ Ω m² at 19° from the normal to the bc plane, 15.1 at 19° from c and 16.0 along b, with a harmonic mean of 13.8.", "The remaining notes are on the crystal's structure and ground state.", "Another structure of this formula, one built by analogy with a form of TaMoN, in space group P4/nmm, lies 50 meV per atom below the crystal."]}, "run_times": {"this_property": ["r²SCAN single point with band energies (6 atoms, 540 k-points, bands at 257 k-points): 22 s on 4 vCPUs (AMD EPYC).", "r²SCAN single point with band energies, 2 runs (6 atoms, 540 k-points): 11 s (bands at 686 k-points) and 19 s (bands at 320 k-points) on 16 vCPUs (AMD EPYC).", "BoltzTraP2, band interpolation and Boltzmann transport, 2 runs (6 atoms, 4 bands): 9 s (257 irreducible k-points) and 9 s (686 irreducible k-points) on 4 vCPUs (AMD EPYC).", "Together these used 11 vCPU-minutes."]}}